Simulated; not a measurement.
{"formula": "ScPdZn2", "space_group": "Cmcm", "property": "Bader charges", "method": {"name": "r²SCAN, with Bader's analysis of the density", "program": "our DFT code", "known_error": "In our tests on over 100 crystals, our DFT code's and VASP's mean charges of an element differed by 0.01 e in the median, and by about 0.3 e at most, in perchlorates, where our DFT code's match a calculation with all the electrons."}, "notes": ["A Bader charge is not an oxidation state: in a salt it's usually smaller, and in an alloy it also counts how the atoms share the space.", "Our own script averages the atoms' charges, and gives any maximum of the density on a bond between two like atoms of a non-metal or metalloid to those atoms.", "Electrons between the atoms, as in an electride, count as an atom's unless the density has a maximum there."], "values": {"mean_charges_e": {"Sc": 1.59, "Pd": -1.22, "Zn": -0.19}, "mean_basin_volumes_Å3": {"Sc": 11.9, "Pd": 21.7, "Zn": 16.5}}, "structure": {"cell": {"a": 4.213, "b": 9.129, "c": 6.912}, "sites": [["Sc", "4c", 0, 0.0745, 0.25], ["Pd", "4c", 0, 0.7819, 0.25], ["Zn", "8f", 0, 0.3694, 0.0604]], "relaxed_in": "r²SCAN", "starting_structure": "a calculated one from the Alexandria database"}, "ground_state": {"method": "r²SCAN", "program": "our DFT code", "energy_above_hull_meV_per_atom": 34, "magnetic_order": "none"}, "run_times": {"this_property": ["Our DFT code, r²SCAN single point with Bader charges (8 atoms, 800 k-points): 43 s on 4 vCPUs (Intel Xeon)."]}}